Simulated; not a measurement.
{"material": "amorphous Ti₅₅N₁₉Zr₁₄Y₁₂", "family": "amorphous metals", "design": {"base": "Ti", "second": "N", "second_percent": 19, "third": "Y", "third_percent": 12, "fourth": "Zr", "fourth_percent": 14}, "nominal_atomic_percent": {"N": 19.0, "Ti": 55.0, "Y": 12.0, "Zr": 14.0}, "method": "One cell of this glass, which learned potentials quenched from the melt and DFT then relaxed. One cell's values scatter about the glass's. Where there is nitrogen, springs keep its atoms from pairing while a cell is hot, so a real melt might lose that nitrogen as gas. So fast a quench leaves more disorder than a real glass has, and the composition may really crystallise or unmix. VASP then calculated the cells in r²SCAN at one k-point, without spin. A cell counts as relaxed if no force is over 0.15 eV/Å. For the moduli, our DFT code relaxed the atoms of this cell further, to a tolerance of 0.01 eV/Å, in r²SCAN at one k-point, at VASP's volume and with spin treated as in VASP. Atoms moved by up to 0.44 Å, so the moduli are of a slightly different structure from the other values'. Our DFT code then relaxed the atoms again under each of six strains, at ±1%. A cell gives no moduli if an atom then moves by over 0.15 Å. One k-point is coarse for a metal, so a finer mesh could move the moduli either way. The moduli are Voigt's averages, an upper bound. Neighbours are counted within the mean of their solid-angle shells (but within 0.4 Å of the sum of their covalent radii for a pair with N), and their means are over the atoms. The mean bond length averages each kind of bond's median. The formation energy is from the elements' crystals and molecules, whose runs had their own cutoff and k-meshes, with no correction.", "check_against_measurements": {"summary": "Against measurements on amorphous metals, this method's mean error, and its root-mean-square error in a change, were: density 3% high and 9% (31 cases); Young's modulus 9% low and 17% (58 cases, and 2 with no value). Over amorphous materials of all sorts, they were 1% high and 2% for 50 bond lengths, and 1% high and 13% for 53 coordination numbers. No formation energy or thermal conductivity was compared. Magnetisations were compared almost only for alloys rich in Fe, Co and Ni. The spins start parallel, so a dilute alloy can keep a moment here and really be no ferromagnet, as Co₄₅Y₅₅ did, with 0.12 T. Moduli for which DFT relaxed the atoms under strain, as here, weren't compared with measurements. In those that were, a learned potential proposed how the atoms shift, which relaxes them less fully, and so gives stiffer values. So this record's method is probably further below measured moduli, on average, than that comparison shows.", "properties": {"density": {"bar": "missed, with an error in a change of 9%, against a bar of 5.5% and 80% for predicting no change", "least_change_taken_as_resolved": "10%"}, "Young's modulus": {"bar": "unchecked", "least_change_taken_as_resolved": "22%"}}}, "atoms_in_the_cell": {"N": 20, "Ti": 56, "Y": 12, "Zr": 14}, "density_g_per_cm3": 4.949, "youngs_modulus_gpa": 88.657, "mean_coordination": 10.98, "mean_bond_length_angstrom": 2.867, "formation_energy_ev_per_atom": -0.577, "bulk_modulus_gpa": 92.367, "shear_modulus_gpa": 33.08, "failures": [], "structure_from_the_learned_potential": {"cubic_cell_side_angstrom": 12.119, "positions_angstrom": {"N": [[9.299, 9.732, 0.209], [10.56, 4.243, 5.37], [5.435, 11.621, 7.959], [7.816, 4.036, 3.621], [4.044, 4.582, 5.454], [8.922, 10.46, 8.341], [1.182, 1.048, 2.448], [6.446, 6.23, 4.56], [1.014, 5.406, 5.968], [5.343, 3.328, 0.169], [5.441, 9.111, 9.607], [5.136, 11.911, 5.288], [1.31, 4.741, 0.478], [7.737, 2.003, 9.639], [8.444, 11.18, 2.679], [6.576, 8.195, 2.654], [5.227, 8.226, 6.328], [1.973, 12.006, 6.033], [9.148, 3.983, 7.795], [11.333, 7.25, 11.259]], "Ti": [[11.011, 0.772, 10.312], [5.2, 10.234, 6.415], [0.051, 11.37, 5.427], [4.981, 1.359, 11.878], [6.517, 3.399, 10.596], [6.854, 11.14, 4.21], [6.56, 7.444, 10.126], [7.384, 2.379, 4.64], [3.321, 11.114, 4.585], [8.446, 5.041, 11.737], [8.137, 1.076, 11.361], [8.727, 0.374, 8.753], [4.367, 3.313, 1.963], [8.721, 10.898, 6.346], [11.617, 8.868, 6.557], [9.647, 11.572, 1.031], [5.706, 4.445, 4.021], [5.093, 1.292, 3.988], [2.82, 5.593, 1.501], [6.013, 0.889, 9.317], [1.021, 8.841, 4.735], [10.659, 5.624, 10.302], [6.269, 7.754, 0.711], [8.244, 5.417, 9.01], [11.633, 8.257, 9.454], [4.456, 8.059, 8.124], [2.586, 5.766, 4.474], [9.146, 7.84, 11.49], [5.098, 5.318, 8.926], [9.576, 3.086, 9.657], [4.072, 2.789, 9.067], [0.376, 3.657, 5.165], [5.083, 9.713, 2.466], [7.984, 9.426, 1.847], [0.57, 3.444, 9.386], [6.92, 10.315, 8.553], [5.021, 6.875, 3.021], [2.539, 0.983, 10.291], [3.192, 0.857, 2.029], [6.68, 0.518, 6.586], [0.048, 3.482, 11.527], [11.421, 1.072, 3.231], [7.461, 2.918, 7.906], [3.602, 8.38, 5.058], [5.409, 5.383, 0.14], [4.2, 10.737, 9.293], [1.512, 7.063, 6.946], [9.818, 3.595, 3.619], [3.216, 3.071, 4.472], [11.023, 4.936, 7.482], [10.95, 10.771, 8.105], [5.239, 3.259, 6.523], [9.052, 0.711, 3.629], [5.052, 6.218, 6.034], [1.656, 1.137, 4.439], [9.53, 10.338, 10.337]], "Y": [[11.758, 9.219, 0.319], [11.399, 6.373, 4.633], [3.784, 8.169, 11.234], [8.267, 5.098, 5.814], [10.12, 9.766, 3.84], [10.041, 2.082, 6.421], [9.112, 8.113, 7.927], [11.535, 5.958, 1.191], [8.068, 6.208, 2.627], [1.494, 6.123, 10.574], [0.819, 1.212, 7.627], [6.575, 10.348, 11.44]], "Zr": [[6.686, 0.203, 1.781], [1.177, 10.625, 10.093], [7.174, 3.193, 1.612], [1.14, 3.254, 2.223], [2.514, 8.187, 2.286], [1.114, 10.9, 2.647], [0.54, 0.668, 0.396], [3.298, 10.97, 0.202], [3.837, 0.712, 6.902], [3.099, 3.586, 11.64], [10.04, 2.529, 0.831], [2.56, 4.337, 7.192], [2.062, 10.096, 7.227], [6.874, 8.318, 4.88]]}}, "structure_relaxed_by_dft": {"cubic_cell_side_angstrom": 12.119, "positions_angstrom": {"N": [[9.218, 9.716, 0.156], [10.572, 4.316, 5.432], [5.473, 11.637, 7.942], [7.802, 4.039, 3.58], [4.059, 4.597, 5.461], [8.98, 10.474, 8.306], [1.15, 1.049, 2.446], [6.477, 6.231, 4.541], [1.053, 5.455, 5.895], [5.308, 3.314, 0.214], [5.486, 9.125, 9.585], [5.132, 11.931, 5.331], [1.237, 4.708, 0.52], [7.739, 2.001, 9.638], [8.474, 11.188, 2.662], [6.599, 8.13, 2.619], [5.256, 8.221, 6.291], [1.972, 12.03, 6.091], [9.119, 4.016, 7.781], [11.25, 7.188, 11.262]], "Ti": [[10.923, 0.729, 10.473], [5.225, 10.227, 6.422], [0.085, 11.397, 5.473], [4.978, 1.359, 11.88], [6.503, 3.371, 10.617], [6.865, 11.21, 4.225], [6.592, 7.436, 10.152], [7.399, 2.388, 4.623], [3.363, 11.133, 4.561], [8.278, 5.137, 11.702], [8.14, 1.041, 11.333], [8.782, 0.39, 8.736], [4.31, 3.323, 2.022], [8.798, 10.994, 6.329], [11.619, 8.852, 6.577], [9.615, 11.526, 0.973], [5.708, 4.43, 4.029], [5.114, 1.337, 4.037], [2.742, 5.603, 1.523], [6.028, 0.892, 9.31], [1.091, 8.818, 4.742], [10.587, 5.516, 10.366], [6.26, 7.696, 0.701], [8.19, 5.462, 8.941], [11.541, 8.114, 9.415], [4.489, 8.071, 8.113], [2.617, 5.765, 4.457], [9.18, 7.788, 11.483], [5.14, 5.326, 8.935], [9.594, 3.041, 9.606], [4.114, 2.813, 9.13], [0.378, 3.689, 5.231], [5.131, 9.67, 2.571], [8.022, 9.39, 1.9], [0.51, 3.605, 9.29], [6.965, 10.34, 8.545], [5.014, 6.833, 2.997], [2.571, 0.937, 10.266], [3.157, 0.884, 1.991], [6.726, 0.529, 6.595], [0.059, 3.426, 11.538], [11.418, 1.13, 3.232], [7.44, 2.928, 7.912], [3.677, 8.421, 4.94], [5.29, 5.338, 0.15], [4.225, 10.74, 9.246], [1.503, 7.044, 6.952], [9.848, 3.658, 3.64], [3.2, 3.09, 4.514], [10.904, 5.027, 7.531], [11.02, 10.667, 8.158], [5.234, 3.281, 6.566], [9.054, 0.803, 3.426], [5.068, 6.22, 6.037], [1.667, 1.163, 4.464], [9.574, 10.278, 10.321]], "Y": [[11.768, 9.167, 0.323], [11.353, 6.402, 4.622], [3.807, 8.194, 11.155], [8.249, 5.075, 5.786], [10.181, 9.832, 3.836], [10.028, 2.093, 6.371], [9.063, 8.149, 7.852], [11.413, 5.88, 1.189], [8.051, 6.172, 2.611], [1.431, 6.154, 10.705], [0.743, 1.096, 7.762], [6.707, 10.288, 11.439]], "Zr": [[6.658, 0.213, 1.77], [1.26, 10.466, 10.108], [7.156, 3.209, 1.606], [1.12, 3.255, 2.261], [2.563, 8.227, 2.205], [1.148, 10.929, 2.729], [0.567, 0.622, 0.389], [3.326, 11.016, 0.163], [3.83, 0.737, 6.909], [3.002, 3.521, 11.719], [10.017, 2.577, 0.779], [2.612, 4.382, 7.208], [2.125, 10.103, 7.22], [6.908, 8.32, 4.854]]}}, "run_times": ["tight r²SCAN relaxation in our DFT code, 6 runs (98 to 102 atoms): 49 to 222 s each on 16 vCPUs (AMD EPYC, Intel Xeon).", "r²SCAN relaxations in our DFT code at a strain of each sign, 27 runs (98 to 102 atoms): 75 to 221 s each on 16 vCPUs (AMD EPYC, Intel Xeon)."]}